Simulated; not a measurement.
{"formula": "C18H14N2O3S", "space_group": "P-1", "property": "refractive index and optical absorption", "method": {"name": "r²SCAN+rVV10 by independent particles, moved to HSE06's gap, without excitons, local fields, phonons or spin–orbit coupling", "program": "dft", "known_error": "In our tests on three crystals of molecules or rare-gas atoms the refractive index was 6 to 9% too high, partly because their relaxed cells are denser than the measured ones."}, "notes": ["Local fields, which are strong in a molecule or a molecular ion, would lower the index most along its bonds, and can halve the birefringence, though they hardly changed a carbonate's.", "The onsets rest on HSE06's gap, which is too narrow in such crystals, and leave out excitons, which lower a real edge and so take back much of that error, or reverse it. In our two tests, that gap lay 0.3 and 0.4 eV above the measured edge of absorption.", "Coordinates of k are in the reciprocal axes of the conventional cell.", "The remaining notes are on the crystal's structure and ground state.", "In a crystal of molecules, the gap in r²SCAN+rVV10 was typically 35 to 45% narrower than by G₀W₀ in our tests."], "values": {"refractive_index_at_long_wavelengths": 1.93, "electronic_permittivity": 3.72, "refractive_index_at_589_nm": 2.05, "refractive_index_at_589_nm_by_polarisation": {"at 30° from a": 1.77, "at 18° from b": 2.01, "at 39° from c": 2.32}, "birefringence_at_long_wavelengths": 0.397, "birefringence_at_589_nm": 0.55, "abbe_number": 7.9, "onset_of_direct_absorption_at_1_per_μm_eV": 3.13, "onset_above_band_gap_eV": 0.22, "onset_of_direct_absorption_at_10_per_μm_eV": 3.16, "direct_absorption_at_589_nm_per_μm": 0, "efficiency_of_an_ideal_solar_cell_0.5_μm_thick_by_direct_absorption_percent": 3.7}, "structure": {"cell": {"a": 7.838, "b": 7.988, "c": 12.343, "alpha": 83.06, "beta": 88, "gamma": 67.29}, "sites": [["C", "2i", 0.0183, 0.4096, 0.2566], ["C", "2i", 0.0218, 0.6938, 0.8108], ["C", "2i", 0.1361, 0.5717, 0.8973], ["C", "2i", 0.1632, 0.3937, 0.8792], ["C", "2i", 0.2089, 0.7659, 0.0171], ["C", "2i", 0.2197, 0.5953, 0.9912], ["C", "2i", 0.2347, 0.8182, 0.5662], ["C", "2i", 0.2669, 0.2398, 0.9489], ["C", "2i", 0.2747, 0.3445, 0.538], ["C", "2i", 0.2949, 0.2206, 0.6312], ["C", "2i", 0.2953, 0.7781, 0.1093], ["C", "2i", 0.323, 0.4373, 0.062], ["C", "2i", 0.3948, 0.6199, 0.1793], ["C", "2i", 0.3814, 0.9234, 0.4011], ["C", "2i", 0.4093, 0.4507, 0.156], ["C", "2i", 0.398, 0.8039, 0.4962], ["C", "2i", 0.4278, 0.3315, 0.4751], ["C", "2i", 0.4667, 0.0866, 0.6632], ["H", "2i", 0.0268, 0.159, 0.1994], ["H", "2i", 0.1031, 0.3715, 0.3294], ["H", "2i", 0.1346, 0.8869, 0.9616], ["H", "2i", 0.1411, 0.4493, 0.514], ["H", "2i", 0.1298, 0.9569, 0.5573], ["H", "2i", 0.1704, 0.7283, 0.5426], ["H", "2i", 0.274, 0.7782, 0.6522], ["H", "2i", 0.2467, 1.028, 0.3775], ["H", "2i", 0.2923, 0.9093, 0.1265], ["H", "2i", 0.298, 0.0995, 0.9366], ["H", "2i", 0.4109, 0.427, 0.402], ["H", "2i", 0.4622, 0.6316, 0.2516], ["H", "2i", 0.4819, -0.0082, 0.7365], ["H", "2i", 0.4882, 0.3258, 0.2068], ["O", "2i", 0.06, 0.6945, 0.3651], ["O", "2i", 0.1359, 0.0735, 0.7814], ["O", "2i", 0.4372, 0.123, 0.1057], ["N", "2i", 0.0645, 0.4062, 0.7847], ["N", "2i", 0.3429, 0.2628, 0.0387], ["S", "2i", 0.0974, 0.2364, 0.7074]], "relaxed_in": "r²SCAN+rVV10", "starting_structure": "a measured one from the Crystallography Open Database"}, "ground_state": {"method": "r²SCAN+rVV10", "program": "dft", "energy_above_hull_meV_per_atom": 275, "magnetic_order": "none"}, "notes_on_the_results": {"notes": ["Every transition is moved up by 0.67 eV, which makes the least direct gap 2.91 eV, as in HSE06. That is also its band gap.", "The transition across r²SCAN+rVV10's least direct gap, at the zone-boundary point k = (0.5, 0.5, 0.5), is forbidden or nearly so: its Kane energy 2|p|²/m is under 0.01 eV. The first transition at that point whose mean Kane energy is 1 eV or more lies 1.22 eV higher.", "Some polarisation reaches 1 per μm at 3.12 eV, and each has done so by 3.92 eV. But they don't all reach it at once until 4.13 eV.", "Up to 10 eV, the mean ε₂, smoothed by 0.1 eV, has 5 peaks, of which the lowest in energy and the most prominent are 5.0 at 3.2 eV, 3.7 at 4.2 eV, 4.0 at 5.7 eV and 1.1 at 7.0 eV.", "Sunlight (AM1.5G) offers 2.4 mA/cm² above the band gap of 2.91 eV, of which a film 500 nm thick on a mirror, with no reflection at its front, absorbs 1.5. With only the radiative loss of a perfect absorber with that gap, a film's efficiency would be 3.7%.", "The remaining notes are on the crystal's structure and ground state.", "Its volume ends 5% smaller than in the measured structure from which it began. The calculation leaves out thermal and zero-point expansion."]}, "run_times": {"this_property": ["HSE06 single point with band energies (76 atoms, 12 k-points, bands at 6 k-points): 61 s on 32 vCPUs (Intel Xeon).", "r²SCAN+rVV10 single point with independent-particle optics (76 atoms, 32 k-points, 16-point k-mesh for the optics, 296 bands, k·p interpolation between the k-points): 37 s on 16 vCPUs (AMD EPYC).", "r²SCAN+rVV10 single point with independent-particle optics (76 atoms, 32 k-points, 1 k-point for the optics, 97 empty bands): 24 s on 16 vCPUs (AMD EPYC).", "Together these used 49 vCPU-minutes."]}}